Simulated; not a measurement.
{"fragment": "HCOOH", "formula": "CH2O2", "covered_by": "Cl*, 6 in the cell, or 5.3 a nm²", "face": "Mo(110)", "about": "Part of a network of reactions for the thermal atomic layer deposition of Mo on itself. The slab was cut from the crystal at rev-vdW-DF2's lattice (a = 3.149 Å), and is 6.7 Å thick, with its lowest 50% of atoms held. In rev-vdW-DF2's tests of this slab with Cl, CO and an adatom, a finer k-mesh than the energies' moved an energy of adsorption by up to 0.03 eV (1.5%), a wider cell (where the site was the same) by 0.02 eV (0.8%), and more held layers by 0.02 eV (0.9%), where the percentages are of those energies' mean size. ", "method": "Plane-wave PAW DFT in our DFT code. rev-vdW-DF2 made the structures and vibrations, from starts that learned potentials proposed, and r²SCAN+rVV10, optB88-vdW and RPBE are single points on those structures. optB88-vdW is close kin to rev-vdW-DF2, so their agreement shows little. RPBE has no dispersion, so it binds large fragments too weakly, to the slab and to each other. A star marks what is adsorbed. Energies are electronic, with no zero-point energy unless they say so. PET-MAD ran with D3 dispersion. The slab is Mo64, with its lowest 32 atoms held, in a cell of 1.12 nm² by 22.5 Å, with a dipole correction. Its k-mesh is 2×2 shifted for structures and 3×3 for energies, which are extrapolated from a Gaussian smearing of 0.2 eV. Each energy had a search for lower electronic states. rev-vdW-DF2's also tested for a magnet, and the other methods have spin only where it found one. In a bond or a structure the slab's atoms are marked (s) and the layer's (l), and z is from the slab's highest atom under the layer alone. Atoms count as bonded within 1.22 times the sum of their covalent radii plus 0.1 Å, and hollows of different stacking aren't told apart. Wavenumbers are with the slab held still, so by the reduced mass the stretch of a bond to one of its atoms is too low, by up to about half where that atom is much the lighter. The layer is held still too, so the stretch of a heavy atom's bond to one of its light atoms can be several times too low. The layer's copies are spectators, and whatever the equation names is added to them. Every structure has that same count, which stay whole on the slab but are arranged anew, and its energy is taken against the layer alone, as its own search arranged it, which needn't be the lowest way. What is added can squeeze the spectators into the rest of a small cell, which can cost more than on a wide face at this coverage. Only a metal atom that is added, bare or in a complex, may bond to spectators, and not if one of its ligands is their like. Any other bond to one counts as another species, and so as another step. Whether such a layer would form, or last at a process's temperature, isn't tested here.", "the_layer_alone_in_rev-vdW-DF2": {"copies_by_their_bonds": {"Cl to 3 Mo": 6}}, "known_errors": ["Against 9 binding energies of H, O and small molecules on Ru, Rh and Ir, derived from measurements, the mean absolute error was 0.33 eV (29% of the mean size) in rev-vdW-DF2, 0.49 (43%) in r²SCAN+rVV10, 0.33 (29%) in optB88-vdW and 0.29 (25%) in RPBE. In rev-vdW-DF2, all of them were too strong. RPBE's error is mostly that of NH₃ and two alkanes, which it binds too weakly or not at all. In rev-vdW-DF2, 7 differences between them of over 0.2 eV (0.61 on average) were 25% off, and 100% had the right sign. So rev-vdW-DF2 missed our pass mark (0.2 eV and 25%, with differences under 50% off and 85% right in sign). Trends between faces are barely tested. No measured case had a halogen, a precursor or a large ligand, or was on Mo or a compound.", "That check is of clean faces. Among spectators only two values were checked, water's binding among O on Ru and CO's barrier to burning among O on Rh (with 0.44 of a layer, against the measured 0.5), and the mean absolute error was 0.18 eV (20% of the mean size) in rev-vdW-DF2, 0.33 (37%) in r²SCAN+rVV10, 0.18 (21%) in optB88-vdW and 0.27 (30%) in RPBE. These are too few for a pass.", "A lower arrangement may exist. A fragment that is no step's reactant has seldom had such a start.", "Of 161 random states and tops on covered faces, a search twice as long from another seed found one lower by over 0.1 eV for 29 (18%), by 1.12 eV at most, and only a higher one for 25. It found one for 1 of the 2 that had none.", "In 14 random cases with no spin in the narrower cells, VASP's r²SCAN+rVV10 gave the saddles' heights over their two ends within 0.008 eV of this program's on average (1.0% of their mean size), and 0.04 eV at worst."], "search": "The learned potential PET-MAD relaxed 72 starts, and then 48 changes to the lowest. Some were set aside, as it broke up (2 starts). Another learned potential relaxed the lowest again. DFT relaxed 5 of the proposed structures.", "reaction": "HCOOH(g) → HCOOH*", "its_energy_eV": {"covered": {"rev-vdW-DF2": -1.03, "r²SCAN+rVV10": -1.22, "optB88-vdW": -1.06, "RPBE": 0.1, "range": "1.32 eV, 155% of their mean size (0.19 eV without RPBE)", "signs": "differ, but only by RPBE's"}, "clean": {"rev-vdW-DF2": -1.69, "r²SCAN+rVV10": -1.93, "optB88-vdW": -1.72, "RPBE": -0.67}}, "rise_from_the_clean_face_eV": {"rev-vdW-DF2": 0.67, "r²SCAN+rVV10": 0.71, "optB88-vdW": 0.66, "RPBE": 0.77, "range": "0.11 eV, 16% of their mean size (0.05 eV without RPBE)", "signs": "agree"}, "in_rev-vdW-DF2": {"bonded": "O to 2 Mo; C to 3 Mo; O to 1 Mo", "bonded_on_the_clean_face": "O to 2 Mo; C to 1 Mo; O to 1 Mo", "bonds_to_the_slab_Å": {"O1–Mo(s)": [2.1, 2.23], "C2–Mo(s)": [2.43, 2.52, 2.59], "O4–Mo(s)": [2.2]}, "own_bonds_Å": {"O1–C2": 1.41, "C2–H3": 1.1, "C2–O4": 1.47, "O4–H5": 0.98}, "bader_charge_e": -0.96, "bader_charges_e": {"O1": -1.08, "C2": 0.54, "H3": 0.07, "O4": -1.06, "H5": 0.57}, "work_function_eV": {"the_layer_alone": 4.61, "with_it": 4.42}, "wavenumbers_cm-1": "141 156 251 330 360 437 543 600 780 872 1116 1170 1250 2950 3449", "to_the_nearest_spectators_Å": ["H5–Cl(l) 2.40", "H3–Cl(l) 2.66", "O4–Cl(l) 3.59"], "structure_Å": "O1 0.00 0.00 1.60; C2 1.39 -0.09 1.78; H3 1.61 -0.72 2.66; O4 1.91 1.25 2.08; H5 1.20 1.77 2.53; Mo(s) 0.03 -1.19 -0.13; Mo(s) -0.83 1.36 0.04; Mo(s) 2.73 -1.16 0.05; Mo(s) 2.08 1.42 -0.11; Cl(l) -0.63 3.20 1.91; Cl(l) 2.67 -3.04 1.90; Cl(l) 2.63 4.76 1.89"}, "run_times": ["a search for a fragment's layers with the learned potential PET-MAD (80 atoms): 1,005 s on 16 vCPUs (AMD EPYC).", "anneals by molecular dynamics, and relaxations with a learned potential, and not DFT (70 atoms): 75 s on one shared H100.", "relaxations with a learned potential, and not DFT, 2 runs (70 to 75 atoms): 1 to 2 s each on one shared H100.", "rev-vdW-DF2 relaxation of a slab in our DFT code, 10 runs (70 to 75 atoms): 36 to 319 s each on 16 vCPUs (AMD EPYC, Intel Xeon).", "rev-vdW-DF2 single point on a slab in our DFT code, with a search for lower electronic states, 3 runs (70 to 75 atoms): 20 to 341 s each on 16 vCPUs (AMD EPYC, Intel Xeon).", "a search for a fragment's poses with the learned potential PET-MAD (69 atoms): 295 s on 16 vCPUs (AMD EPYC).", "a search for a fragment's poses among spectators with the learned potential PET-MAD (75 atoms): 285 s on 16 vCPUs (Intel Xeon).", "r²SCAN+rVV10 single point on a slab in our DFT code, with a search for lower electronic states, 2 runs (70 to 75 atoms): 107 to 488 s each on 16 vCPUs (AMD EPYC, Intel Xeon).", "optB88-vdW single point on a slab in our DFT code, with a search for lower electronic states, 2 runs (70 to 75 atoms): 40 to 73 s each on 16 vCPUs (AMD EPYC).", "RPBE single point on a slab in our DFT code, with a search for lower electronic states, 2 runs (70 to 75 atoms): 29 to 51 s each on 16 vCPUs (AMD EPYC).", "rev-vdW-DF2 force constants of an adsorbate by finite differences in our DFT code (75 atoms): 927 s on 16 vCPUs (Intel Xeon)."]}